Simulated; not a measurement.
{"formula": "Mg3(PO4)2", "space_group": "P2_1/c", "property": "phonon spectrum", "method": {"name": "harmonic phonons by finite displacements in r²SCAN", "program": "The DFT code for the forces and phonopy 4.13 for the interpolation, with our own scripts for the force constants and sums", "known_error": "In our tests of r²SCAN on insulators without moments, the highest optical frequency at Γ, without any longitudinal shift, was typically 1.3% from the measured one (91 crystals) and the entropy at 298 K 1.2% (62), with nine in ten within about 6 and 4%, but one soft polar mode was 30% too low."}, "notes": ["The force constants are from frozen waves at 8 distinct wavevectors, on a superlattice that is at least 9 Å across.", "The LO–TO splitting is from Born charges and ε∞ found by perturbation theory with r²SCAN.", "The optical frequencies at Γ are without the shift of the longitudinal modes.", "On a superlattice under 10 Å across the displacements may be off by 5% or more, since it has few of the long waves on which they rest.", "The sums over the modes are given whether or not the crystal survives to each temperature, and leave out anharmonicity and thermal expansion.", "An instability between the calculated wavevectors could be missed, as could a weak one to a uniform strain.", "The Debye temperature is that of a Debye spectrum with the same mean frequency, and can lie far from the usual one, which rests on the sound waves.", "The dispersion's lines are in the reciprocal axes of the conventional cell, and run from Γ up to the wave that doubles the primitive cell. A point with * is interpolated, which is least sure for the lowest branches, and can make a real mode imaginary. At ζ = 0 the longitudinal modes have their shift for that direction. On a superlattice under 10 Å across, a low mode with * can be off by half or more, as one was in our test of HfVGe.", "Wavevectors q are in the reciprocal axes of the conventional cell.", "The remaining notes are on the crystal's structure and ground state.", "The gap in r²SCAN is typically 20 to 30% too narrow, by our tests."], "values": {"has_imaginary_modes": false, "highest_frequency_cm-1": 1187, "optical_frequencies_at_gamma_cm-1": [117, 132, 139, 152, 165, 186, 198, 206, 208, 218, 219, 220, 225, 227, 262, 266, 268, 276, 278, 282, 285, 291, 295, 298, 304, 320, 337, 341, 349, 350, 361, 368, 373, 379, 381, 384, 401, 413, 418, 432, 438, 461, 470, 484, 500, 525, 530, 534, 536, 570, 581, 599, 607, 625, 637, 644, 646, 657, 658, 901, 906, 920, 920, 981, 983, 984, 1004, 1068, 1073, 1078, 1094, 1103, 1105, 1106, 1170], "highest_longitudinal_frequency_at_gamma_cm-1": 1187, "frequencies_at_zone_boundary_cm-1": {"q = (0, 0, 1/2)": [69, 69, 78, 78, 116, 116, 158, 158, 198, 198, 204, 204, 214, 214, 223, 223, 248, 248, 256, 256, 269, 269, 293, 293, 298, 298, 314, 314, 329, 329, 338, 338, 353, 353, 367, 367, 383, 383, 415, 415, 427, 427, 444, 444, 473, 473, 491, 491, 533, 533, 534, 534, 576, 576, 613, 613, 635, 635, 644, 644, 659, 659, 906, 906, 920, 920, 981, 981, 998, 998, 1070, 1070, 1099, 1099, 1106, 1106, 1170, 1170], "q = (1/2, 0, 0)": [88, 93, 118, 128, 146, 148, 154, 159, 175, 190, 193, 213, 217, 217, 234, 239, 248, 263, 266, 266, 278, 292, 296, 298, 302, 308, 319, 320, 324, 327, 331, 333, 351, 353, 362, 365, 368, 376, 381, 383, 421, 422, 423, 447, 463, 472, 502, 507, 509, 518, 542, 564, 569, 577, 602, 605, 627, 635, 644, 652, 657, 657, 898, 913, 931, 944, 981, 989, 1013, 1014, 1075, 1075, 1083, 1087, 1107, 1108, 1137, 1158], "q = (1/2, 0, 1/2)": [105, 105, 121, 121, 130, 130, 162, 162, 184, 184, 205, 205, 219, 219, 240, 240, 255, 255, 265, 265, 278, 278, 294, 294, 303, 303, 312, 312, 326, 326, 341, 341, 354, 354, 365, 365, 367, 367, 389, 389, 419, 419, 439, 439, 468, 468, 505, 505, 512, 512, 551, 551, 574, 574, 604, 604, 631, 631, 647, 647, 658, 658, 904, 904, 938, 938, 982, 982, 1020, 1020, 1068, 1068, 1086, 1086, 1106, 1106, 1151, 1151], "q = (0, 1/2, 1/2)": [125, 125, 137, 137, 159, 159, 164, 164, 180, 180, 200, 200, 222, 222, 228, 228, 239, 239, 248, 248, 267, 267, 282, 282, 284, 284, 319, 319, 329, 329, 330, 330, 349, 349, 349, 349, 374, 374, 379, 379, 421, 421, 463, 463, 468, 468, 520, 520, 527, 527, 543, 543, 569, 569, 600, 600, 621, 621, 644, 644, 662, 662, 906, 906, 918, 918, 994, 994, 996, 996, 1085, 1085, 1092, 1092, 1123, 1123, 1167, 1167], "q = (0, 1/2, 0)": [126, 126, 139, 139, 158, 158, 177, 177, 181, 181, 191, 191, 211, 211, 222, 222, 246, 246, 254, 254, 260, 260, 281, 281, 296, 296, 310, 310, 320, 320, 330, 330, 345, 345, 364, 364, 371, 371, 388, 388, 423, 423, 459, 459, 472, 472, 509, 509, 530, 530, 547, 547, 568, 568, 601, 601, 620, 620, 644, 644, 663, 663, 906, 906, 917, 917, 991, 991, 998, 998, 1082, 1082, 1094, 1094, 1129, 1129, 1164, 1164], "q = (1/2, 1/2, 1/2)": [141, 141, 167, 167, 171, 171, 181, 181, 197, 197, 200, 200, 212, 212, 226, 226, 230, 230, 252, 252, 262, 262, 277, 277, 291, 291, 312, 312, 324, 324, 333, 333, 352, 352, 353, 353, 366, 366, 377, 377, 422, 422, 458, 458, 464, 464, 518, 518, 528, 528, 550, 550, 562, 562, 601, 601, 621, 621, 645, 645, 652, 652, 909, 909, 924, 924, 999, 999, 1004, 1004, 1084, 1084, 1095, 1095, 1138, 1138, 1139, 1139], "q = (1/2, 1/2, 0)": [149, 149, 160, 160, 170, 170, 184, 184, 200, 200, 203, 203, 210, 210, 225, 225, 234, 234, 243, 243, 260, 260, 278, 278, 290, 290, 308, 308, 319, 319, 338, 338, 342, 342, 359, 359, 372, 372, 387, 387, 421, 421, 455, 455, 465, 465, 518, 518, 528, 528, 547, 547, 566, 566, 600, 600, 622, 622, 645, 645, 652, 652, 908, 908, 924, 924, 996, 996, 1006, 1006, 1078, 1078, 1106, 1106, 1132, 1132, 1142, 1142]}, "dispersion_cm-1": {"(ζ, 0, 0)": {"ζ = 0": [0, 0, 0, 117, 132, 139, 153, 165, 186, 198, 206, 209, 218, 219, 220, 225, 227, 262, 268, 269, 278, 282, 285, 291, 292, 295, 298, 304, 327, 337, 341, 349, 358, 361, 368, 377, 381, 383, 384, 401, 413, 418, 438, 455, 470, 471, 484, 500, 525, 534, 534, 567, 570, 581, 602, 607, 625, 637, 644, 646, 657, 661, 906, 920, 920, 938, 981, 984, 1004, 1016, 1068, 1073, 1094, 1096, 1103, 1106, 1138, 1170], "ζ = 1/4*": [55, 58, 98, 116, 127, 152, 162, 175, 176, 187, 192, 208, 210, 215, 234, 238, 247, 252, 271, 275, 279, 282, 282, 290, 297, 300, 309, 313, 325, 331, 333, 346, 353, 358, 372, 374, 374, 379, 382, 390, 417, 417, 433, 451, 467, 472, 492, 504, 521, 526, 534, 565, 574, 576, 603, 605, 626, 636, 644, 648, 657, 659, 900, 916, 928, 942, 981, 987, 1009, 1014, 1070, 1073, 1092, 1093, 1101, 1107, 1138, 1165], "ζ = 1/2": [88, 93, 118, 128, 146, 148, 154, 159, 175, 190, 193, 213, 217, 217, 234, 239, 248, 263, 266, 266, 278, 292, 296, 298, 302, 308, 319, 320, 324, 327, 331, 333, 351, 353, 362, 365, 368, 376, 381, 383, 421, 422, 423, 447, 463, 472, 502, 507, 509, 518, 542, 564, 569, 577, 602, 605, 627, 635, 644, 652, 657, 657, 898, 913, 931, 944, 981, 989, 1013, 1014, 1075, 1075, 1083, 1087, 1107, 1108, 1137, 1158]}, "(0, ζ, 0)": {"ζ = 0": [0, 0, 0, 118, 132, 139, 152, 165, 186, 198, 206, 208, 218, 219, 221, 225, 230, 262, 265, 268, 276, 278, 282, 285, 291, 295, 299, 304, 319, 341, 346, 349, 350, 361, 373, 379, 381, 384, 401, 413, 418, 426, 432, 438, 461, 484, 499, 500, 525, 530, 536, 541, 570, 581, 599, 607, 625, 644, 646, 657, 658, 671, 901, 906, 920, 922, 981, 983, 984, 1014, 1068, 1073, 1078, 1103, 1105, 1106, 1168, 1187], "ζ = 1/4*": [67, 90, 116, 138, 143, 148, 158, 166, 183, 193, 197, 206, 211, 222, 228, 231, 244, 248, 253, 255, 259, 262, 274, 290, 290, 299, 304, 319, 324, 328, 331, 342, 350, 352, 364, 371, 377, 380, 387, 405, 416, 428, 446, 448, 466, 485, 503, 505, 530, 534, 536, 543, 571, 572, 599, 604, 624, 627, 642, 654, 658, 671, 901, 910, 914, 922, 987, 988, 989, 1008, 1078, 1079, 1080, 1102, 1109, 1134, 1151, 1181], "ζ = 1/2": [126, 126, 139, 139, 158, 158, 177, 177, 181, 181, 191, 191, 211, 211, 222, 222, 246, 246, 254, 254, 260, 260, 281, 281, 296, 296, 310, 310, 320, 320, 330, 330, 345, 345, 364, 364, 371, 371, 388, 388, 423, 423, 459, 459, 472, 472, 509, 509, 530, 530, 547, 547, 568, 568, 601, 601, 620, 620, 644, 644, 663, 663, 906, 906, 917, 917, 991, 991, 998, 998, 1082, 1082, 1094, 1094, 1129, 1129, 1164, 1164]}, "(0, 0, ζ)": {"ζ = 0": [0, 0, 0, 117, 132, 139, 152, 165, 186, 198, 206, 209, 218, 219, 220, 225, 227, 262, 268, 272, 276, 278, 282, 285, 291, 295, 298, 304, 321, 337, 341, 349, 353, 361, 368, 376, 381, 384, 401, 413, 418, 431, 438, 451, 470, 481, 484, 500, 525, 534, 534, 541, 570, 581, 607, 624, 625, 637, 644, 646, 657, 662, 906, 906, 920, 920, 981, 984, 988, 1004, 1068, 1073, 1094, 1103, 1105, 1106, 1169, 1170], "ζ = 1/4*": [35, 40, 60, 100, 113, 143, 153, 172, 182, 195, 205, 206, 216, 218, 223, 224, 235, 256, 262, 266, 268, 274, 290, 293, 294, 295, 307, 307, 323, 337, 340, 344, 352, 358, 363, 373, 381, 384, 410, 414, 419, 431, 439, 449, 470, 478, 486, 497, 528, 534, 534, 538, 572, 579, 609, 619, 630, 637, 643, 645, 657, 661, 906, 906, 920, 920, 981, 982, 992, 1002, 1068, 1072, 1095, 1103, 1104, 1107, 1169, 1170], "ζ = 1/2": [69, 69, 78, 78, 116, 116, 158, 158, 198, 198, 204, 204, 214, 214, 223, 223, 248, 248, 256, 256, 269, 269, 293, 293, 298, 298, 314, 314, 329, 329, 338, 338, 353, 353, 367, 367, 383, 383, 415, 415, 427, 427, 444, 444, 473, 473, 491, 491, 533, 533, 534, 534, 576, 576, 613, 613, 635, 635, 644, 644, 659, 659, 906, 906, 920, 920, 981, 981, 998, 998, 1070, 1070, 1099, 1099, 1106, 1106, 1170, 1170]}}, "density_of_states": {"bin_width_cm-1": 100, "percent_of_modes": [1, 12, 19, 18, 9, 10, 10, 0, 0, 8, 6, 6]}, "mean_frequency_cm-1": 499, "mean_frequency_by_element_cm-1": {"Mg": 316, "P": 652, "O": 530}, "debye_temperature_of_the_mean_frequency_K": 958, "widest_gap_cm-1": 226, "branch_groups": [{"branches": 54, "range_cm-1": [0, 581], "kinetic_energy_percent": {"O": 57, "Mg": 33, "P": 10}}, {"branches": 8, "range_cm-1": [598, 671], "kinetic_energy_percent": {"O": 78, "P": 18}}, {"branches": 4, "range_cm-1": [897, 944], "kinetic_energy_percent": {"O": 78, "P": 21}}, {"branches": 4, "range_cm-1": [981, 1043], "kinetic_energy_percent": {"O": 79, "P": 20}}, {"branches": 8, "range_cm-1": [1066, 1187], "kinetic_energy_percent": {"O": 56, "P": 43}}], "zero_point_energy_meV_per_atom": 92.9, "vibrational_free_energy_meV_per_atom": {"50 K": 93, "100 K": 92, "200 K": 87, "298 K": 75, "600 K": 10, "1000 K": -129}, "vibrational_entropy_J_per_K_mol_atoms": {"50 K": 0.4, "100 K": 2.4, "200 K": 8.2, "298 K": 13.9, "600 K": 27.2, "1000 K": 38.8}, "isochoric_heat_capacity_J_per_K_mol_atoms": {"50 K": 1.2, "100 K": 5.2, "200 K": 12.0, "298 K": 16.1, "600 K": 21.6, "1000 K": 23.6}, "isochoric_specific_heat_at_298_K_J_per_g_K": 0.797, "mean_on_site_force_constant_N_per_m": {"Mg": 163, "P": 1047, "O": 353}, "rms_displacement_along_one_axis_at_298_K_Å": {"Mg": 0.077, "P": 0.063, "O": 0.08}, "rms_displacement_along_one_axis_at_0_K_Å": {"Mg": 0.051, "P": 0.039, "O": 0.054}, "rms_displacement_by_axis_at_298_K_Å": {"Mg": {"a": 0.081, "b": 0.074, "c": 0.076}, "P": {"a": 0.067, "b": 0.06, "c": 0.063}, "O": {"a": 0.083, "b": 0.076, "c": 0.081}}}, "measured": ["Measured: heat capacity 213.47 J/(mol K), or 16.421 J/(K·mol of atoms) (298 K).", "Measured: heat capacity 50.934 cal/(mol K) (298 K).", "Measured: standard entropy 189.2 J/(mol K) (farringtonite, 298 K).", "Measured: standard entropy 189.2 J/(mol K) (298.15 K, adiabatic calorimetry)."], "structure": {"cell": {"a": 5.899, "b": 4.735, "c": 10.198, "beta": 90.6}, "sites": [["Mg", "2a", 0, 0, 0], ["Mg", "4e", 0.2614, 0.0121, 0.7228], ["P", "4e", 0.2444, 0.5756, 0.903], ["O", "4e", 0.033, 0.7306, 0.8384], ["O", "4e", 0.2249, 0.2454, 0.3957], ["O", "4e", 0.2437, 0.6876, 0.0445], ["O", "4e", 0.442, 0.6911, 0.8231]], "relaxed_in": "r²SCAN", "starting_structure": "a calculated one from the Materials Project"}, "ground_state": {"method": "r²SCAN", "program": "dft", "energy_above_hull_meV_per_atom": 0, "magnetic_order": "none"}, "notes_on_the_results": {"notes": ["The zone's boundary is listed only where a wave doubles the cell. The softest mode there has 47% of its kinetic energy on O, 29% on Mg and 24% on P, and moves the atoms mostly along a."]}, "run_times": {"this_property": ["r²SCAN single point, 43 runs (26 atoms, 32 k-points): 13 to 25 s each on 4 vCPUs (AMD EPYC), summing to 15 min.", "r²SCAN single point, 143 runs (52 atoms, 16 k-points): 11 to 26 s each on 16 vCPUs (AMD EPYC), summing to 36 min.", "r²SCAN DFPT permittivity and Born charges with their ground state (26 atoms, 36 k-points, further k-points of its own for the field's response): 15 s on 16 vCPUs (AMD EPYC).", "phonopy, phonon spectrum and thermal properties from given force constants (26 atoms): 19 s on 4 vCPUs (Intel Xeon).", "phonopy, phonon density of states from given force constants (26 atoms): 6 s on 4 vCPUs (Intel Xeon).", "phonopy, phonon dispersion from given force constants (26 atoms): 2 s on 4 vCPUs (Intel Xeon).", "Together these used 11 vCPU-hours."]}}